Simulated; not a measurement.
{"formula": "Rb3LiCd2F9", "space_group": "P-3m1", "property": "band gap", "method": {"name": "HSE06, without phonons or spin–orbit coupling", "program": "dft", "known_error": "In our tests HSE06 and r²SCAN disagreed on which magnets are half-metals, as on Co₂MnSi and Co₂FeSi, and we have no test of one spin's gap against measurement."}, "notes": ["HSE06 exaggerates a metal's splitting of the spins, and can make a half-metal of one that really has no such gap, or no moments.", "The calculation keeps the crystal's symmetry, so it could miss a gap that needs orbitals or charges to order, or atoms to pair.", "The remaining notes are on the crystal's structure and ground state.", "Without a U, r²SCAN can turn an insulating oxide or halide with moments into a metal.", "r²SCAN can give a metal moments that are too large, or that the real one lacks, and can choose the wrong order."], "caution": "The crystal's structure or ground state is in some doubt; see the notes after the results.", "structure": {"cell": {"a": 6.02, "c": 7.421}, "sites": [["Rb", "1a", 0, 0, 0], ["Rb", "2d", "1/3", "2/3", 0.3456], ["Li", "1b", 0, 0, 0.5], ["Cd", "2d", "1/3", "2/3", 0.8212], ["F", "3e", 0.5, 0, 0], ["F", "6i", 0.1612, 0.8388, 0.6638]], "relaxed_in": "r²SCAN", "starting_structure": "a calculated one from the Alexandria database"}, "values": {"band_gap_eV": 0.0, "gap_of_one_spin_eV": 6.95, "sizes_of_the_largest_moments_within_atomic_spheres_μB": {"F": 0.11, "Cd": 0.11}}, "ground_state": {"method": "r²SCAN", "program": "dft", "energy_above_hull_meV_per_atom": 9, "band_gap_eV": 0.0, "magnetic_order": "ferromagnetic", "kind_of_order_is_decided_in_this_method": false}, "notes_on_the_results": {"notes": ["It is a half-metal in HSE06: the majority spin has a gap of 6.95 eV, with the Fermi level about 0.7 eV above the gap's lower edge.", "In r²SCAN it is a half-metal too.", "The remaining notes are on the crystal's structure and ground state.", "The magnetic order is undecided, since a rougher run with opposed spins, which are slight within the atomic spheres, ended near or below parallel spins and wasn't followed up.", "The ground state's Fermi level lies about 0.2 eV below a gap of about 5.2 eV, with 1 hole between them for every 15 atoms."]}, "run_times": {"this_property": ["HSE06 single point with band energies (15 atoms, 100 k-points, bands at 7 k-points, spin-polarised): 2.9 min on 16 vCPUs (Intel Xeon)."]}}